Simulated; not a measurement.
{"formula": "WCoP2", "space_group": "P6_3/mmc", "property": "surface energy and work function", "of": {"face": "(1 0 -1 0)", "termination": "P, with WCo at 0.95 Å beneath it as cut"}, "method": {"name": "r²SCAN on a slab", "program": "dft", "known_error": "In our r²SCAN tests, work functions were 0.2 eV too low on average and up to 0.7 (37 faces of 16 crystals), and five elements' mean surface energies within 21% of measurement; compounds' are untested."}, "notes": ["The slab has no spin, so any moment that Co would take up at the face is left out.", "The surface stress is rough: in our test on one face of a metal, it went from 0.8 to 1.9 N/m with the mesh and the thickness.", "The cut breaks 10.9 Co–P (2.25 Å), 10.9 W–P (2.47 Å) and 10.9 W–W (3.29 Å) bonds per nm², for the two new faces together.", "The slab is bare and stoichiometric. A learned potential (PET-OMat) chose its cut and starting positions, from which r²SCAN relaxed it. A reconstruction may have been missed, and no other thickness was tried.", "The values leave out spin–orbit coupling."], "values": {"surface_energy_J_per_m2": 2.17, "work_function_eV": 5.07, "tensile_surface_stress_averaged_over_directions_N_per_m": 0.3, "outer_atoms_move_out_from_slab_middle_A": {"P": 0.03}}, "structure": {"cell": {"a": 3.29, "c": 11.154}, "sites": [["W", "2b", 0, 0, 0.25], ["Co", "2a", 0, 0, 0], ["P", "4f", "1/3", "2/3", 0.1086]], "relaxed_in": "r²SCAN", "starting_structure": "a calculated one from the Open Quantum Materials Database", "slab": {"atoms": 32, "thickness_A": 11.4, "surface_cell": {"a": 3.29, "b": 11.15, "gamma": 90.0}}}, "ground_state": {"method": "r²SCAN", "program": "dft", "energy_above_hull_meV_per_atom": 0, "magnetic_order": "none"}, "run_times": {"this_property": ["The learned potential PET-OMat, first guess at the structure, which DFT may not use (8 atoms): 9 s on 4 vCPUs (AMD EPYC).", "The learned potential PET-OMat, screening and relaxations of candidate slabs, 3 runs (at most 112 atoms): from 24 s (1 face) to 2.4 min (14 faces) on 16 vCPUs, summing to 3.8 min.", "r²SCAN relaxation in a fixed cell, 3 runs (cell with vacuum): from 18 s (16 atoms, 77 k-points, 6 steps) to 62 s (48 atoms, 33 k-points, 7 steps) on 16 vCPUs (AMD EPYC), summing to 2.2 min.", "r²SCAN relaxation in a fixed cell (8 atoms, 121 k-points, cell with vacuum, 4 steps): 9 s on 4 vCPUs (AMD EPYC).", "r²SCAN single point, 5 runs: from 12 s (16 atoms, 170 k-points, cell with vacuum) to 68 s (48 atoms, 68 k-points, cell with vacuum) on 16 vCPUs (AMD EPYC), summing to 2.9 min.", "r²SCAN single point, 3 runs (8 atoms): from 9 s (1,734 k-points) to 30 s (1,955 k-points) on 4 vCPUs (AMD EPYC), summing to 50 s.", "Together these used 2.4 vCPU-hours.", "These runs were for 4 cuts of its faces together."]}}